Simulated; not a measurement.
{"formula": "YbZn2P2", "space_group": "P-3m1", "property": "optical response and colour of a metal", "method": {"name": "r²SCAN", "program": "dft", "known_error": "In our tests on 21 metals, its reflectance near 633 nm missed the measured one by 4 percentage points in the median, but by 19 to 28 in copper, TiN and AuAl₂, and in an earlier test by 38 in VN."}, "notes": ["The spectrum is that of independent particles, without local fields or spin–orbit coupling. The free electrons' damping isn't calculated, but taken as 0.1 eV. The transitions between bands are smeared by 0.1 eV, and their lifetimes, which would smooth peaks and dips, are left out.", "A reflectance is a flat surface's at normal incidence, and the colour is that of its mirror reflection in daylight. They and ε are means over polarisations. The film is free-standing and has that mean ε, and the sunlight is AM1.5G. The sphere is far smaller than the wavelength, and a value for a range is a mean over photon energy.", "Correlation, which makes the electrons of a narrow f band heavier, is left out, so the real plasma energies are probably lower. r²SCAN misplaces the f levels of Yb, so the transitions from or to them are unreliable.", "The remaining notes are on the crystal's structure and ground state.", "r²SCAN binds trivalent Yb too weakly, by about 0.6 eV for each Yb atom beyond its usual error, and divalent YbCl₂ by 0.4, in our tests against measurement."], "caution": "Some of these results are doubtful; see the notes after them.", "structure": {"cell": {"a": 4.01, "c": 6.617}, "sites": [["Yb", "1a", 0, 0, 0], ["Zn", "2d", "1/3", "2/3", 0.363], ["P", "2d", "1/3", "2/3", 0.7422]], "relaxed_in": "r²SCAN", "starting_structure": "a measured one from the Crystallography Open Database"}, "values": {"unscreened_plasma_energy_of_free_electrons_eV": null, "polarisation_of_plasmon_and_onset": "none, as they are those of the mean ε", "lowest_plasmon_eV": null, "interband_onset_eV": null, "reflectance_percent": {"450 nm": 39, "550 nm": 32, "633 nm": 32, "650 nm": 32}, "permittivity_at_633_nm": {"ε1": 11, "ε2": 4.7}, "interband_ε2": {"0.5 eV": 12, "0.75 eV": 7.2, "1 eV": 6.3, "1.25 eV": 5.2, "1.5 eV": 4.4, "2 eV": 4.7, "3 eV": 10, "5 eV": 15}, "colour_CIELAB": {"L*": 64, "a*": 2, "b*": -8, "C*": 8}, "sunlight_absorbed_by_an_opaque_piece_percent": 66, "daylight_through_a_10_nm_film_percent": 52, "width_of_hyperbolic_range_eV": 0.0, "absorption_of_a_small_sphere_in_water_um2_per_um3": {"400 to 700 nm": 5.1, "700 to 1350 nm": 3.5}, "mean_interband_ε2_from_800_to_2500_nm": 6.5}, "ground_state": {"method": "r²SCAN", "program": "dft", "energy_above_hull_meV_per_atom": 0, "magnetic_order": "none"}, "notes_on_the_results": {"notes": ["In this method it is a semimetal, whose few free carriers depend on how the Fermi level is smeared. Their plasma energy comes out about 1.2 eV (1.4 across c and 0.6 along c), which is too rough to count as a value, and the plasmon gets none either.", "Up to 8 eV, the mean ε₂ of the transitions between bands has local peaks of 18 at 4.0 eV and 15 at 5.0 eV. It is already over 1 at 0.3 eV, the lowest energy that is looked at, so no onset is given.", "Between 0.5 and 5 eV, a small sphere of it in water absorbs with its most prominent peak at 2.16 eV, where its cross-section for each volume is 4.4 μm² per μm³ and ε is 11 + 4.7i. By 5 eV that cross-section has risen further, to 32. The sphere's plasmon needs ε₁ near −3.5 and a small ε₂.", "From 5.03 eV to 5.21 eV, ε₁ is negative for one polarisation and positive for another. But to count as hyperbolic it has to be larger in size than ε₂ in both, and no such range is 0.05 eV wide. Within that stretch it comes nearest at 5.14 eV, where ε is −1.4 + 14i across c and 1.7 + 16i along c.", "The remaining notes are on the crystal's structure and ground state.", "r²SCAN puts ytterbium's filled 4f states too high, which often closes a gap. In that functional the crystal's electrons nearly fill whole bands, so the real one may well be a semiconductor.", "Spin–orbit coupling takes the ground state's density of states at the Fermi level from 0.15 to 1.23 per eV per atom. So large a change may come from a sharp peak, and is then unreliable."]}, "run_times": {"this_property": ["r²SCAN single point with independent-particle optics (5 atoms, 847 k-points, 33 empty bands): 12 min on 4 vCPUs (AMD EPYC)."]}}